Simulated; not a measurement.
{"material": "amorphous SiO₂/largely crystalline HfO₂ with an oxide layer of 75% Zr and 25% Ta", "family": "dipole layers between amorphous silica and largely crystalline hafnia", "design": {"dopant": "Zr", "codopant": "Ta", "share": 25}, "added_cations_1e14_per_cm2": {"Ta": 1.81, "Zr": 5.44}, "method": "Learned potentials made this structure. NEP89 quenched the two films, and PET-MAD relaxed them, and then, with every mass set to 25 u, melted the middle of the stack at 5000 K, held it at 3200 K for 4.5 ps, cooled it to 1400 K in 9 ps and then to 100 K, and relaxed it. r²SCAN at 500 eV (PAW, Γ point, dipole correction) then relaxed it for up to 12 steps, towards 0.12 eV/Å. Atoms tagged 0 stayed where the potentials put them, and those tagged 2 moved as one body. The undoped stacks' and crystalline oxides' values were calculated beforehand in the DFT code, with the same PAW files. A threshold shift is the vacuum step of a blank, which is the same stack with a layer of HfO₂, less this stack's.", "check_against_measurements": "This method missed its check: for six elements, differences between mean shifts were 0.32 V off, where 0.25 was allowed and predicting no change gives 0.44. That supports a large change's direction, and not its size. The other quantities are unchecked. No measured shift was compared for Zr.", "limits": "There is no silicon channel, gate metal or fixed charge, and the layer was put at the interface by hand. The potentials have no explicit long-range electrostatics. PET-MAD's energies favour large dipoles more than r²SCAN's do, so it probably exaggerates differences between layers. The slab's free faces can set its gap. The melt's height is fixed by an assumed volume for each oxide, which the added thickness mostly repeats.", "note": "This is one small glass. Its step scatters from glass to glass by 0.6 to 1.2 V, depending on the layer, so only the mean of many is a prediction. A state's shares are as the DFT code divides it among the atoms, and another division would give other shares.", "zero_of_the_shifts": "The blank only adds HfO₂ to HfO₂, which should shift nothing, yet its vacuum step lies 0.26 ± 0.05 V from that of the stack with no layer, for an unknown cause. So the zero of these shifts is unsure by about that much, and those from the blank were mostly more negative than the measured ones. This layer's mean shift is negative from the blank and positive from the stack with no layer, so the calculation doesn't show which way it moves a threshold.", "threshold_shift_of_all_cells_V": {"mean": -0.126, "standard_error": 0.059, "cells": 127, "mean_from_the_stack_with_no_layer": 0.139}, "r2SCAN": {"vacuum_step_hafnia_less_silica_eV": -1.35, "slab_gap_eV": 4.08, "highest_filled_state_shares": {"O": 0.94, "Si": 0.0, "Hf": 0.05, "Zr": 0.0, "Ta": 0.0}, "lowest_empty_state_shares": {"O": 0.3, "Si": 0.01, "Hf": 0.03, "Zr": 0.34, "Ta": 0.32}, "threshold_shift_V": -0.268, "largest_force_left_eV_per_angstrom": 0.076, "dopants": {"Ta": {"effective_coordination_number": 5.13, "oxygen_bond_angstrom": 1.948, "share_of_its_oxygens_on_Si": 0.0, "share_of_its_oxygens_on_Hf": 0.7}, "Zr": {"effective_coordination_number": 4.73, "oxygen_bond_angstrom": 2.039, "share_of_its_oxygens_on_Si": 0.46, "share_of_its_oxygens_on_Hf": 0.38}}, "Si_O_Si_bridges": 41, "oxygens_on_one_Si": 14, "O_O_bonds": 0}, "structure_from_the_learned_potentials": {"cell_angstrom": [10.5, 10.5, 29.0], "elements": "O O O O Si O Si O O O O O Si O O Si Si Si O Si Si O O O Si O Si O O Si O O O Si O O O O O Si Si O O Si O O O O O Si Si O O O O O O Si Si O Si O O O Si Si O O Si O O Si O O Hf Hf O O O O O O O O O Hf Hf O Hf O Hf Hf Hf Hf O O Hf O Hf O O O O O O O O Hf Hf O Hf Hf Hf O O O Hf O O O O O O Hf O Hf O O O O O O Hf Hf O O O Hf O O O O Hf Hf Zr O Zr O O O O O O Ta O Zr O O O O O O Zr Ta Zr O Zr O O", "tags": "1011000011011110101110010000111011011111000100010111010000001110010100101121121211222112121112222122121112122222112222212112111112122121111222121111111111111111111111111", "positions_angstrom": [[2.989, 7.637, 10.272], [8.443, 6.073, 7.655], [6.727, 6.958, 11.851], [5.678, 0.035, 12.034], [9.724, 2.888, 8.137], [2.887, 0.908, 7.841], [4.263, 3.494, 6.809], [10.034, 6.24, 5.645], [0.685, 8.863, 10.076], [1.611, 9.162, 12.352], [4.219, 4.968, 6.142], [8.837, 6.193, 10.448], [3.439, 1.81, 9.078], [5.048, 5.92, 10.181], [0.774, 3.834, 11.656], [7.697, 0.242, 5.666], [10.098, 2.879, 12.251], [8.454, 5.959, 6.022], [6.664, 1.903, 10.447], [2.274, 3.651, 11.031], [5.599, 5.786, 11.727], [3.634, 6.554, 8.004], [2.22, 6.694, 5.839], [10.445, 1.335, 11.941], [1.938, 1.7, 6.755], [7.77, 4.581, 5.432], [6.352, 8.117, 5.926], [4.83, 7.526, 5.782], [7.52, 4.178, 9.302], [5.88, 0.483, 10.492], [8.677, 3.282, 11.447], [3.028, 2.708, 6.053], [8.914, 8.849, 8.837], [8.703, 5.317, 9.085], [8.655, 2.882, 6.949], [9.049, 1.965, 9.289], [2.247, 4.171, 14.695], [4.32, 6.069, 12.699], [8.98, 8.398, 11.933], [7.909, 2.813, 10.095], [7.491, 9.409, 8.309], [9.236, 10.458, 5.223], [0.541, 7.594, 7.74], [1.687, 8.016, 11.165], [6.641, 9.567, 5.194], [3.904, 3.24, 8.401], [10.012, 4.357, 8.771], [6.668, 9.877, 9.626], [6.643, 8.289, 7.509], [3.569, 6.24, 9.615], [8.349, 6.908, 11.899], [7.127, 7.16, 15.164], [7.672, 0.173, 7.3], [9.132, 5.669, 16.103], [0.144, 10.117, 7.508], [0.609, 8.67, 5.339], [5.844, 3.1, 6.638], [0.024, 8.908, 8.588], [0.727, 7.261, 6.14], [7.322, 1.73, 5.114], [8.09, 5.886, 14.864], [2.333, 2.296, 10.151], [2.638, 4.978, 10.14], [1.306, 0.767, 5.582], [0.179, 10.134, 5.877], [6.338, 0.597, 13.432], [0.671, 2.4, 7.555], [8.717, 6.1, 13.309], [3.73, 6.478, 6.406], [7.495, 7.1, 5.38], [4.466, 0.829, 9.814], [7.357, 3.101, 6.021], [5.019, 5.572, 20.25], [4.936, 0.502, 18.156], [7.426, 7.22, 23.458], [9.069, 5.688, 18.121], [2.482, 7.289, 14.489], [8.574, 1.97, 23.886], [5.249, 1.922, 20.207], [8.9, 3.722, 22.073], [10.179, 2.074, 20.129], [7.197, 4.528, 14.827], [3.323, 5.466, 23.883], [0.926, 3.717, 21.88], [0.887, 8.97, 23.838], [3.599, 1.912, 18.487], [1.481, 3.324, 16.392], [8.575, 8.968, 23.886], [6.105, 3.827, 19.766], [6.174, 3.722, 21.873], [4.092, 8.966, 18.155], [6.743, 8.8, 16.1], [1.036, 7.108, 19.823], [7.426, 3.72, 23.459], [3.329, 8.974, 23.882], [6.133, 8.972, 23.827], [4.765, 8.972, 22.352], [0.661, 1.727, 15.495], [10.017, 8.971, 22.364], [3.328, 1.971, 23.882], [6.263, 9.097, 18.089], [3.645, 3.72, 22.065], [0.086, 9.044, 20.175], [1.356, 9.617, 16.106], [7.653, 8.763, 20.183], [3.65, 7.221, 22.073], [2.44, 2.144, 20.242], [4.765, 1.972, 22.352], [7.429, 0.219, 23.459], [0.884, 1.972, 23.84], [10.017, 1.971, 22.365], [2.179, 3.719, 23.463], [6.222, 0.037, 19.719], [2.673, 10.313, 18.821], [8.898, 7.223, 22.067], [6.129, 5.471, 23.83], [2.179, 7.22, 23.463], [6.176, 7.219, 21.871], [0.928, 7.223, 21.879], [10.242, 5.437, 20.092], [3.649, 0.223, 22.066], [8.075, 0.501, 19.163], [7.782, 1.212, 13.121], [2.183, 0.22, 23.464], [2.284, 5.404, 20.218], [6.419, 7.237, 19.556], [8.618, 9.443, 16.571], [1.959, 4.728, 17.821], [7.406, 2.923, 18.548], [0.881, 5.475, 23.831], [6.318, 10.014, 14.603], [8.571, 5.473, 23.882], [4.762, 5.47, 22.354], [1.086, 3.726, 19.664], [6.133, 1.973, 23.826], [4.931, 8.915, 20.183], [10.267, 7.31, 18.289], [3.579, 5.647, 18.698], [3.085, 0.569, 13.986], [8.902, 0.22, 22.073], [0.927, 0.219, 21.883], [6.176, 0.22, 21.873], [1.103, 0.498, 19.733], [10.013, 5.474, 22.358], [7.459, 3.292, 13.333], [7.817, 7.289, 17.988], [10.198, 9.919, 12.362], [8.84, 1.578, 16.528], [3.195, 3.5, 12.374], [1.297, 6.652, 11.942], [4.523, 3.78, 18.474], [10.311, 0.187, 18.11], [5.568, 2.043, 13.88], [8.989, 2.012, 18.298], [3.312, 2.417, 16.311], [8.946, 8.998, 18.639], [9.908, 9.984, 14.262], [6.287, 4.367, 12.076], [10.011, 3.733, 18.054], [1.509, 2.172, 18.128], [7.464, 5.374, 19.475], [9.535, 3.282, 13.689], [2.782, 9.216, 14.845], [10.238, 0.174, 15.978], [2.49, 5.754, 13.327], [4.978, 6.968, 18.081], [3.569, 2.396, 14.183], [4.3, 8.964, 16.139], [2.611, 7.552, 18.697]]}, "structure_after_r2SCAN": {"cell_angstrom": [10.5, 10.5, 29.0], "elements": "O O O O Si O Si O O O O O Si O O Si Si Si O Si Si O O O Si O Si O O Si O O O Si O O O O O Si Si O O Si O O O O O Si Si O O O O O O Si Si O Si O O O Si Si O O Si O O Si O O Hf Hf O O O O O O O O O Hf Hf O Hf O Hf Hf Hf Hf O O Hf O Hf O O O O O O O O Hf Hf O Hf Hf Hf O O O Hf O O O O O O Hf O Hf O O O O O O Hf Hf O O O Hf O O O O Hf Hf Zr O Zr O O O O O O Ta O Zr O O O O O O Zr Ta Zr O Zr O O", "tags": "1011000011011110101110010000111011011111000100010111010000001110010100101121121211222112121112222122121112122222112222212112111112122121111222121111111111111111111111111", "positions_angstrom": [[3.074, 7.749, 10.217], [8.443, 6.073, 7.655], [6.778, 7.142, 11.708], [5.716, 0.16, 12.017], [9.724, 2.888, 8.137], [2.887, 0.908, 7.841], [4.263, 3.494, 6.809], [10.034, 6.24, 5.645], [0.739, 8.978, 10.041], [1.765, 9.326, 12.252], [4.219, 4.968, 6.142], [8.892, 6.281, 10.372], [3.424, 1.825, 9.078], [5.086, 5.99, 10.132], [0.802, 3.969, 11.582], [7.697, 0.242, 5.666], [10.128, 3.035, 12.195], [8.454, 5.959, 6.022], [6.648, 1.974, 10.393], [2.292, 3.759, 10.963], [5.655, 5.96, 11.67], [3.634, 6.554, 8.004], [2.22, 6.694, 5.839], [10.481, 1.496, 11.862], [1.938, 1.7, 6.755], [7.77, 4.581, 5.432], [6.352, 8.117, 5.926], [4.83, 7.526, 5.782], [7.518, 4.228, 9.285], [5.889, 0.545, 10.462], [8.695, 3.4, 11.403], [3.028, 2.708, 6.053], [8.916, 8.848, 8.841], [8.72, 5.338, 9.07], [8.655, 2.882, 6.949], [9.04, 1.986, 9.298], [2.209, 4.44, 14.496], [4.388, 6.296, 12.632], [9.044, 8.542, 11.811], [7.908, 2.871, 10.084], [7.491, 9.409, 8.309], [9.236, 10.458, 5.223], [0.541, 7.594, 7.74], [1.782, 8.153, 11.094], [6.641, 9.567, 5.194], [3.904, 3.24, 8.401], [10.012, 4.357, 8.771], [6.672, 9.918, 9.616], [6.643, 8.289, 7.509], [3.607, 6.314, 9.596], [8.396, 7.061, 11.765], [7.184, 7.402, 14.905], [7.672, 0.173, 7.3], [9.268, 6.056, 15.876], [0.144, 10.117, 7.508], [0.609, 8.67, 5.339], [5.844, 3.1, 6.638], [0.024, 8.908, 8.588], [0.727, 7.261, 6.14], [7.322, 1.73, 5.114], [8.157, 6.132, 14.697], [2.326, 2.364, 10.135], [2.635, 5.086, 10.074], [1.306, 0.767, 5.582], [0.179, 10.134, 5.877], [6.368, 0.831, 13.365], [0.671, 2.4, 7.555], [8.764, 6.222, 13.141], [3.73, 6.478, 6.406], [7.495, 7.1, 5.38], [4.454, 0.852, 9.813], [7.357, 3.101, 6.021], [5.053, 6.076, 19.918], [4.975, 0.988, 17.829], [7.468, 7.734, 23.128], [9.105, 6.146, 17.887], [2.468, 7.478, 14.414], [8.616, 2.485, 23.556], [5.326, 2.435, 19.871], [8.942, 4.236, 21.743], [10.203, 2.574, 19.808], [7.294, 4.755, 14.811], [3.365, 5.981, 23.553], [0.968, 4.232, 21.55], [0.929, 9.484, 23.508], [3.649, 2.405, 18.15], [1.346, 3.711, 16.154], [8.617, 9.483, 23.556], [6.162, 4.333, 19.435], [6.216, 4.237, 21.543], [4.114, 9.462, 17.825], [6.847, 9.005, 15.945], [1.098, 7.606, 19.498], [7.468, 4.234, 23.129], [3.371, 9.488, 23.552], [6.175, 9.486, 23.497], [4.807, 9.487, 22.022], [0.818, 2.002, 15.188], [10.059, 9.485, 22.034], [3.37, 2.485, 23.552], [6.278, 9.57, 17.825], [3.687, 4.234, 21.735], [0.137, 9.535, 19.861], [1.397, 9.936, 15.976], [7.695, 9.273, 19.878], [3.692, 7.735, 21.743], [2.5, 2.683, 19.923], [4.807, 2.486, 22.022], [7.471, 0.733, 23.129], [0.926, 2.486, 23.51], [10.059, 2.486, 22.035], [2.221, 4.233, 23.133], [6.252, 0.537, 19.4], [2.739, 10.807, 18.56], [8.94, 7.738, 21.738], [6.171, 5.985, 23.5], [2.221, 7.734, 23.133], [6.218, 7.733, 21.541], [0.97, 7.737, 21.549], [10.292, 5.916, 19.765], [3.691, 0.737, 21.736], [8.087, 0.998, 18.795], [7.813, 1.444, 13.051], [2.226, 0.734, 23.134], [2.335, 5.909, 19.875], [6.439, 7.747, 19.267], [8.68, 9.85, 16.309], [2.069, 5.1, 17.514], [7.54, 3.505, 18.234], [0.923, 5.989, 23.501], [6.388, 10.268, 14.539], [8.613, 5.987, 23.552], [4.804, 5.984, 22.024], [1.158, 4.216, 19.359], [6.175, 2.487, 23.496], [4.961, 9.413, 19.875], [10.295, 7.773, 18.0], [3.64, 6.122, 18.349], [3.101, 0.807, 13.795], [8.944, 0.734, 21.743], [0.969, 0.734, 21.553], [6.218, 0.734, 21.543], [1.163, 1.001, 19.418], [10.055, 5.988, 22.028], [7.516, 3.505, 13.316], [7.845, 7.772, 17.661], [10.303, 10.056, 12.155], [8.963, 2.021, 16.214], [3.262, 3.681, 12.26], [1.291, 6.824, 11.842], [4.621, 4.275, 18.13], [10.358, 0.629, 17.823], [5.588, 2.26, 13.799], [9.058, 2.485, 17.98], [3.296, 2.808, 16.119], [9.008, 9.48, 18.368], [10.105, 10.16, 14.046], [6.343, 4.556, 12.057], [10.123, 4.211, 17.691], [1.485, 2.569, 17.86], [7.508, 5.907, 19.222], [9.601, 3.487, 13.632], [2.706, 9.458, 14.599], [10.323, 0.514, 15.724], [2.534, 5.984, 13.22], [5.05, 7.447, 17.738], [3.573, 2.618, 14.066], [4.246, 9.312, 15.843], [2.667, 8.03, 18.373]]}, "run_times": ["melt and quench of 2 cells with the learned potential PET-MAD, 64 runs (169 atoms): 3,575 to 5,745 s each on 4 vCPUs (AMD EPYC).", "r²SCAN relaxation, 128 runs (169 atoms): 101 to 1,097 s each on 16 vCPUs (AMD EPYC, Intel Xeon).", "HSE06 single point, 4 runs (169 atoms): 649 to 826 s each on 16 vCPUs (AMD EPYC, Intel Xeon)."]}